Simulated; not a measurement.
{"formula": "Ba6Pd2Ga", "space_group": "Fmmm", "property": "plasma frequency and Fermi velocity", "method": {"name": "r²SCAN+rVV10", "program": "The DFT code and BoltzTraP2 26.3.1", "known_error": "In our tests on 28 metals, its plasma frequencies missed the measured ones by 13% in the median and were mostly too high, most of all in the magnets Fe and FeSn, at 1.7 and 2.6 times the measured."}, "notes": ["BoltzTraP2 interpolated the bands from 121 irreducible k-points. The sums over the Fermi surface are at 300 K, without spin–orbit coupling. The plasma frequency is Drude's, unscreened. All electrons are taken to have one mean free path λ, which isn't calculated. Correlations that make electrons heavier are left out.", "These are the figures of the magnetic order that is given, and can change much with that order."], "caution": "The crystal's structure or ground state is in some doubt; see the notes after the results.", "structure": {"cell": {"a": 5.607, "b": 15.296, "c": 16.854}, "sites": [["Ba", "8h", 0, 0.3756, 0], ["Ba", "16m", 0, 0.1175, 0.1717], ["Pd", "8i", 0, 0, 0.3429], ["Ga", "4a", 0, 0, 0]], "relaxed_in": "r²SCAN+rVV10", "starting_structure": "a calculated one from the Alexandria database"}, "values": {"plasma_frequency_eV": 2.1, "rms_fermi_velocity_1e5_m_per_s": 3.33, "resistivity_times_mean_free_path_1e-16_ohm_m2": 38.8, "lowest_plasma_frequency_eV": 1.73, "highest_plasma_frequency_eV": 2.57, "resistivity_times_mean_free_path_along_best_axis_1e-16_ohm_m2": 26.1, "resistivity_times_mean_free_path_along_worst_axis_1e-16_ohm_m2": 53.9, "spin_polarisation_of_current_percent": 0}, "ground_state": {"method": "r²SCAN+rVV10", "program": "dft", "energy_above_hull_meV_per_atom": 51, "magnetic_order": "ferrimagnetic", "kind_of_order_is_decided_in_this_method": false}, "notes_on_the_results": {"notes": ["The plasma frequency is 2.57 eV along a, 1.92 along b and 1.73 along c, with a root mean square of 2.10.", "The resistivity times λ is 26.1 × 10⁻¹⁶ Ω m² along a, 49.1 along b and 53.9 along c, with a harmonic mean of 38.8.", "The mean plasma frequency is 1.49 eV for the spin of the positive moments and 1.48 eV for the spin of the negative moments, which add in squares. In these sums the two spins have 0.27 and 0.34 states per eV and atom, with root-mean-square velocities of 3.54 and 3.16 × 10⁵ m/s. With one relaxation time, the current's spin polarisation is 0%.", "The remaining notes are on the crystal's structure and ground state.", "The magnetic order is undecided, since the lowest states are too close to rank with confidence. DFT often gives a metal weak moments that the real one lacks, so this one's may not be real."]}, "run_times": {"this_property": ["r²SCAN+rVV10 single point with band energies, 3 runs (9 atoms, 324 k-points, spin-polarised): from 36 s (bands at 44 k-points) to 88 s (bands at 320 k-points) on 16 vCPUs (AMD EPYC), summing to 2.9 min.", "BoltzTraP2, band interpolation and Boltzmann transport, 2 runs (9 atoms): 5 s (15 bands, 44 irreducible k-points) and 5 s (16 bands, 121 irreducible k-points) on 4 vCPUs (AMD EPYC).", "Together these used 47 vCPU-minutes."]}}